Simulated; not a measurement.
{"formula": "NiP2", "space_group": "C2/c", "property": "relaxed structure and ground state", "method": {"name": "rev-vdW-DF2", "program": "VASP 6.6.1", "in_general": "The crystal is relaxed with density functional theory in VASP, a plane-wave PAW code, using rev-vdW-DF2, a nonlocal van der Waals functional, with spin. DFT starts from a learned potential's guess (PET-MAD or PET-OMat) where that lies near the starting structure, and from the starting structure too where the guess goes far. A few collinear magnetic orders are tried wherever a moment survives, and the relaxation keeps the starting symmetry unless such an order lowers it. All this is at 0 K, for perfectly ordered crystals, without zero-point energy, spin–orbit coupling or a Hubbard U. VASP gives the energies, forces and stresses, and our own optimiser moves the atoms and the cell, with the stress corrected for the finite cutoff."}, "structure": {"cell": {"a": 6.42, "b": 5.611, "c": 5.623, "beta": 119.56}, "sites": [["Ni", "4c", 0.25, 0.25, 0], ["P", "8f", 0.1987, 0.1141, 0.3345]], "relaxed_in": "rev-vdW-DF2", "starting_structure": "a measured one from the Crystallography Open Database", "before_relaxation": {"space_group": "C2/c", "cell": {"a": 6.352, "b": 5.604, "c": 5.621, "beta": 119.62}, "sites": [["Ni", "4c", 0.25, 0.25, 0], ["P", "8f", 0.1995, 0.1153, 0.3361]]}}, "values": {"volume_Å3_per_atom": 14.68, "density_g_per_cm3": 4.55, "formation_energy_eV_per_atom": -0.397, "band_gap_eV": 0.34, "least_direct_gap_eV": 0.38, "magnetic_order": "none"}, "measured": ["Measured at an unlisted temperature: a = 6.352 Å, b = 5.604 Å, c = 5.621 Å and β = 119.62° (Kristallografiya 45, 974, 2000; COD 1526196). The relaxed volume is 1.3% larger. In the measured cell, the relaxed fractional coordinates put every atom within 0.01 Å of its measured place."], "notes_on_the_results": {"notes": ["Relaxed NiP₂: space group C2/c, 6 atoms in the primitive cell, 14.68 Å³ per atom, 4.55 g/cm³", "Neighbours: Ni has 4 P at 2.20 Å [NiP₄ square]. P has 2 Ni at 2.20 Å and 2 P at 2.24 Å. The shortest Ni–Ni distance is 3.05 Å.", "Formation energy: −0.397 eV per atom, from ferromagnetic fcc Ni (space group Fm-3m) and black P (space group Cmce; measured enthalpies start from red P or else from white P, which lies higher).", "Magnetism: no moments survive from a start with parallel spins.", "Band gap (rev-vdW-DF2): 0.34 eV, indirect, from a point near k = (0.44, 0.2, −0.41) to a point near k = (0.5, 0, −0.62). The least direct gap is 0.38 eV, at a point near k = (0.5, 0, −0.59). Here k is in the reciprocal axes of the conventional cell."]}, "run_times": {"this_calculation": ["VASP, rev-vdW-DF2 single point, 3 runs (6 atoms): from 40 s (60 k-points, spin-polarised, light settings) to 58 s (256 k-points) on 16 vCPUs (AMD EPYC), summing to 2.4 min.", "The learned potential PET-OMat, finite-difference Hessian to precondition DFT's relaxation (6 atoms): 5 s on 4 vCPUs (AMD EPYC).", "VASP, rev-vdW-DF2 relaxation (6 atoms, 120 k-points, 4 steps): 94 s on 16 vCPUs (Intel Xeon).", "VASP, rev-vdW-DF2 single point with band energies (6 atoms, 240 k-points, bands at 678 k-points): 1.8 min on 16 vCPUs (AMD EPYC).", "Together these used 93 vCPU-minutes."]}}